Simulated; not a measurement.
{"formula": "Y3Si6N11", "space_group": "P4bm", "property": "band gap", "method": {"name": "HSE06, without phonons or spin–orbit coupling, but for the values that name the coupling", "program": "dft"}, "structure": {"cell": {"a": 9.9, "c": 4.85}, "sites": [["Y", "2a", 0, 0, 0], ["Y", "4c", 0.1826, 0.6826, 0.0129], ["Si", "4c", 0.3809, 0.8809, 0.07], ["Si", "8d", 0.0798, 0.2083, 0.5579], ["N", "2b", 0.5, 0, 0.1011], ["N", "4c", 0.3477, 0.8477, 0.7218], ["N", "8d", 0.0791, 0.2235, 0.2036], ["N", "8d", 0.0793, 0.8189, 0.6799]], "relaxed_in": "r²SCAN", "starting_structure": "a calculated one from the Materials Project"}, "values": {"band_gap_eV": 4.31, "gap_type": "indirect, but nearly direct", "valence_top_at": "Z", "conduction_bottom_at": "Γ", "least_direct_gap_eV": 4.33, "least_direct_gap_at": "Z", "band_gap_with_spin_orbit_eV": 4.31}, "ground_state": {"method": "r²SCAN", "program": "dft", "energy_above_hull_meV_per_atom": 0, "band_gap_eV": 3.5, "magnetic_order": "none"}, "notes_on_the_results": {"notes": ["Spin–orbit coupling doesn't change the gap in r²SCAN on this structure, and so is taken not to change HSE06's."], "on_the_method": {"known_error": "In our tests on crystals other than halides to which it gave 4 to 6 eV, HSE06 missed 14 measured band gaps by 0.4 eV on average, nearly always too narrow, and 28 edges of absorption by as much, either way."}}, "run_times": {"this_property": ["HSE06 single point with band energies (40 atoms, 12 k-points, bands at 1 k-point): 54 s on 16 vCPUs (AMD EPYC).", "r²SCAN+SOC single point with band energies (40 atoms, 24 k-points, with a search for the band edges): 25 min on 16 vCPUs (Intel Xeon).", "Together these used 6.9 vCPU-hours.", "Of these, the runs added for a study of the band edges with spin–orbit coupling used 6.7 vCPU-hours."]}}